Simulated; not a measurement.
{"step": "the O vacancy + H₂ → 2 H on its cations", "site": "a vacancy of O", "place": "0.2 Å into the amorphous InGaZnO₄ from interface 1, amorphous InGaZnO₄ under amorphous Al₂O₃", "stack": "amorphous Al₂O₃ on amorphous InGaZnO₄", "series": ["the reactions of one O vacancy (at O216, a vacancy of O) in a stack of amorphous Al₂O₃ on amorphous InGaZnO₄, by the reagent", "the step the O vacancy + H₂ → 2 H on its cations, at the O vacancy of amorphous InGaZnO₄ in a stack of amorphous Al₂O₃ on amorphous InGaZnO₄, by its depth at interface 1, amorphous InGaZnO₄ under amorphous Al₂O₃", "the O vacancy + H₂ → 2 H on its cations, at the vacancy that O216 leaves in a stack of amorphous Al₂O₃ on amorphous InGa₃Zn₂O₈, and in stacks made from the same glass, by the channel's share of In among In and Ga"], "model": "The clean cell has 270 atoms and is 11.0 × 11.0 Å in the plane. It repeats 14 Å of amorphous InGaZnO₄ and 11 Å of amorphous Al₂O₃, with no vacuum. The periodic stack has 14 Å of amorphous InGaZnO₄ and 11 Å of amorphous Al₂O₃, with two abrupt interfaces and no hydrogen. Both glasses were melted and quenched together, with walls to keep their cations from mixing, on the learned potential NEP89, and then annealed on the learned potential PET-MAD, while a restraint kept the layers from polarising along the normal. This one was chosen from 8 that r²SCAN relaxed, by their energies, gaps, built-in fields and odd coordinations. r²SCAN aged it by keeping whichever of 630 local disturbances lowered it, and relaxed its atoms and its period at a fixed area. The disorder of so small a cell leaves a built-in field of about 0.4 V/nm in the amorphous InGaZnO₄, in r²SCAN. It is one model of many possible local structures.", "method": "Plane-wave PAW DFT in our DFT code, with waves that fade out about a cutoff of 510 eV and end at 561, the one k-point (¼, ¼, ¼) and 0.01 eV of Gaussian smearing. A model of springs sketched routes for this step, with its possible partners and the sides from which they meet. A learned potential followed those, and proposed 3 routes. The meta-GGA r²SCAN took a single point at each one's top, and relaxed the ends of each, with all atoms free in a fixed lattice. It ran a climbing-image nudged elastic band of five inner images on 2 of them, and the one with about the lowest top is given, with a preference for the named bonds and for low ends. The values in the screened hybrid HSE06, the double range-separated hybrid HISS, r²SCAN+rVV10 and the GGA RPBE are single points on r²SCAN's structures. The periodic images of each stage's fitted dipole are removed by this study's own model of layered dielectrics. Every functional's start, top and end were solved with a search for lower electronic states. This is one step at one site of one model, and another mechanism can be lower. The energies have no vibrations, tunnelling or temperature.", "known_errors": "Against 10 measured activation energies of H₂'s reaction with dangling bonds and of the H's loss, with zero-point terms, HSE06 was 0.35 eV off on average (16% of their size). That missed our marks, but beat predicting no change between like cases. The others' mean misses were: HISS 0.36 eV (17%), r²SCAN 0.39 eV (18%). At the Si and Ge of a channel, its barriers counted from H₂ in the gas were on average 0.33 eV too low (21%), and its energies to free an H atom 0.48 eV too high (18%). Some of the measured barriers count from H₂ dissolved in the oxide, which could move that first error by 0.1 eV (6%) either way. Those are all in Si, SiGe, SiC or SiO₂, and no other material's, passivant's or step's energy was checked. In 162 cases drawn at random, a wider search from another seed found a top over 0.1 eV lower in r²SCAN for 11, by up to 1.05 eV (65% of its barrier). In 124 cases, VASP's r²SCAN barrier on the same structures differed by 0.01 eV on average (0.9%). A site alone was relaxed once from the clean stack's structure, with no search for lower forms. ", "notes": ["In r²SCAN the path passes a well of at least 0.71 eV, so it is more than one step, and only one of its tops was climbed.", "The hybrids' values are single points on r²SCAN's path.", "In HSE06, HISS, r²SCAN, r²SCAN+rVV10 and RPBE the top has an electron in the stack's own bands, or on atoms further from the site. Its energy then may depend on this thin cell, so no barrier or reaction energy uses it."], "conventions": "The reaction energy is the end's less the start's. Each is this route's own local minimum, with the reactants or the products side by side, and their lowest form can lie well under it. Atoms keep their numbers in the clean stack, but for added ones and the site's own H, which follow those, and z runs across the layers. Each near atom is given in one periodic image, so a bond may cross the cell's edge. An IAO charge is an atom's charge in our DFT code's intrinsic atomic orbitals.", "bonds_in_r²SCAN": {"broken": ["Ga11–Zn47", "O82–Al176", "H271–H272"], "formed": ["Ga11–H272", "In25–O134", "Zn47–H271", "Zn47–H272", "O82–Al149", "Al192–H271"]}, "reaction_energy_eV": {"HSE06": 0.4, "HISS": 0.39, "r²SCAN": 0.46, "r²SCAN+rVV10": 0.48, "RPBE": 0.61}, "eV over the neutral site alone and H₂ in the gas": {"start": {"HSE06": 0.48, "HISS": 0.39, "r²SCAN": 0.38, "r²SCAN+rVV10": 0.25, "RPBE": 0.89}, "end": {"HSE06": 0.88, "HISS": 0.78, "r²SCAN": 0.84, "r²SCAN+rVV10": 0.74, "RPBE": 1.5}}, "agreement_of_the_functionals": {"all_give_the_reaction_energy_one_sign": true}, "paths": {"r²SCAN": {"note": "These energies are of the electronic state that the band followed. With the atoms unmoved, the search for lower states lowered the top by 0.18 eV. Only the start, top and end were searched.", "distance_along_it_angstrom": [0.0, 1.56, 3.31, 5.15, 6.98, 8.74, 10.58], "uncorrected_energy_eV": [0.0], "lengths_angstrom": {"Ga11–Zn47": [2.43, 4.1, 4.54, 4.57, 4.65, 3.73, 3.11], "Ga11–H272": [3.94, 4.22, 3.34, 2.5, 2.53, 1.74, 1.56], "In25–O134": [2.85, 2.81, 2.76, 2.83, 2.88, 2.87, 2.48], "Zn47–H271": [3.63, 4.17, 3.74, 2.92, 2.21, 1.75, 1.76], "Zn47–H272": [4.0, 4.44, 3.66, 2.7, 2.23, 2.13, 1.82], "O82–Al149": [2.6, 2.58, 2.59, 2.61, 2.6, 2.61, 2.09], "O82–Al176": [2.14, 2.22, 2.24, 2.22, 2.21, 2.18, 2.65], "Al179–H271": [3.38, 3.39, 2.89, 2.51, 2.52, 2.57, 1.97], "Al192–H271": [5.42, 5.45, 4.89, 4.01, 3.16, 2.17, 1.83], "H271–H272": [0.75, 0.74, 0.75, 0.75, 0.75, 0.96, 2.26]}}}, "hydrogen's_vibrations_in_r²SCAN": {"moving_atoms_with_all_others_held": ["H271", "H272"], "harmonic_modes_per_cm": {"start": [230, 436, 520, 659, 698, 4284], "top": [485, 595, 777, 1082, 1123, 1278], "end": [600, 750, 928, 1170, 1532, 2017]}, "note": "The top's unstable mode needs atoms that are held here, so it isn't among these, and the top's zero-point term keeps a mode too many.", "zero_point_energy_to_add_eV": {"barrier": {"H": -0.092, "D": -0.065}, "reverse_barrier": {"H": -0.103, "D": -0.073}, "reaction_energy": {"H": 0.011, "D": 0.007}}}, "electrons_in_HSE06": {"gap of amorphous InGaZnO₄, eV": 2.62, "start": {"iao_charges": {"H271": 0.05, "H272": -0.02, "Ga11": 0.42, "Al179": 1.24, "Zn47": 1.37}, "localised orbitals over the valence edge of amorphous InGaZnO₄": [{"eV": 1.4, "spin": "both", "filling": 1.0, "largest_shares": {"Ga11": 0.28, "Zn47": 0.23, "O106": 0.06, "O193": 0.06}}]}, "top": {"iao_charges": {"H271": -0.12, "H272": -0.06, "Ga11": 0.91, "Al179": 1.28, "Zn47": 1.54}, "hirshfeld_spins": {"Ga11": 0.26, "H271": 0.17, "H272": 0.1, "Zn47": 0.07}}, "end": {"iao_charges": {"H271": -0.37, "H272": -0.26, "Ga11": 0.92, "Al179": 1.24, "Zn47": 1.54}, "localised orbitals over the valence edge of amorphous InGaZnO₄": [{"eV": 0.76, "spin": "both", "filling": 1.0, "largest_shares": {"H271": 0.24, "H272": 0.14, "O246": 0.07, "Zn47": 0.07}}]}}, "ends_in_r²SCAN": {"start": [{"atom": "H271", "bonds_angstrom": {"H272": 0.747}}, {"atom": "H272", "bonds_angstrom": {"H271": 0.747}}, {"atom": "Ga11", "bonds_angstrom": {"O193": 1.867, "O106": 1.938, "O101": 1.964, "Zn47": 2.429}, "bond_angles_degrees": [94.0, 108.1, 108.6, 111.8, 112.3, 120.1]}, {"atom": "Al179", "bonds_angstrom": {"O112": 1.739, "O134": 1.766, "O106": 1.775, "O62": 1.787}, "bond_angles_degrees": [97.7, 99.8, 102.6, 109.0, 110.8, 135.2]}, {"atom": "Zn47", "bonds_angstrom": {"O246": 1.917, "O266": 2.114, "O226": 2.237, "Ga11": 2.429}, "bond_angles_degrees": [97.7, 105.6, 109.6, 111.6, 112.9, 117.5]}], "end": [{"atom": "H271", "bonds_angstrom": {"Zn47": 1.757, "Al192": 1.833}, "bond_angles_degrees": [101.5]}, {"atom": "H272", "bonds_angstrom": {"Ga11": 1.557, "Zn47": 1.821}, "bond_angles_degrees": [133.8]}, {"atom": "Ga11", "bonds_angstrom": {"H272": 1.557, "O193": 1.819, "O106": 1.85, "O101": 1.91}, "bond_angles_degrees": [97.4, 98.5, 98.6, 113.7, 121.9, 128.0]}, {"atom": "Al179", "bonds_angstrom": {"O112": 1.753, "O62": 1.791, "O106": 1.81, "O134": 1.831}, "bond_angles_degrees": [89.3, 96.5, 99.6, 110.0, 110.0, 145.6]}, {"atom": "Zn47", "bonds_angstrom": {"H271": 1.757, "H272": 1.821, "O246": 1.919, "O266": 2.062, "O226": 2.134}}]}, "near_atoms_in_r²SCAN_angstrom": {"start": {"H272": [1.27, 0.17, -3.53], "H271": [1.55, 0.26, -2.84], "Ga11": [0.24, -1.34, -0.04], "Zn47": [-0.96, 0.76, -0.27], "O106": [2.15, -1.34, 0.27], "Al179": [2.58, 0.38, 0.38], "O266": [-0.03, 2.1, -1.62], "O101": [-0.18, -2.24, 1.65], "Al192": [0.35, 2.0, 2.14], "O215": [0.3, 0.36, 3.0], "O246": [-2.6, 0.54, -1.22], "O62": [1.96, 1.78, 1.3], "O226": [-1.32, 1.95, 1.59], "O193": [-0.14, -2.52, -1.44], "O112": [2.74, 0.83, -1.3], "Al164": [-0.88, -1.0, 2.74], "O240": [-2.39, -0.33, 2.19], "O85": [-1.01, -0.32, -3.35], "Zn59": [2.03, 2.56, -1.73], "Ga18": [-2.65, -0.72, -2.53], "Ga6": [-0.79, 1.53, -3.32], "O268": [-2.25, 3.65, -0.19], "O260": [0.29, 3.87, 1.52], "O134": [4.16, 0.19, 1.13], "Al178": [0.69, -3.76, 1.91], "Ga3": [-1.21, 3.72, -1.66], "In31": [3.8, -0.86, -2.1], "O264": [0.8, -4.57, 0.35], "O70": [2.64, -2.24, -3.14], "In25": [3.74, -2.64, 1.1], "O224": [0.41, 2.39, -4.41], "Al149": [-5.33, 0.27, 0.18], "O245": [0.6, -1.86, -5.05], "O82": [-4.73, 0.54, 2.69], "O206": [3.98, 0.08, -4.11], "Zn56": [3.08, 1.8, -4.7], "In36": [2.61, -1.18, -5.22], "O75": [1.95, 0.72, -5.91], "Al176": [-4.31, 0.59, 4.79]}, "top, those over 0.1 Å from the start": {"H272": [0.0, 0.0, 0.0], "H271": [0.12, 0.93, 0.21], "Ga11": [0.37, -1.7, -0.05], "Zn47": [-1.44, 1.55, -0.27], "O266": [-0.03, 2.19, -1.78], "O215": [0.34, 0.3, 2.92], "O226": [-1.36, 1.98, 1.77], "O193": [-0.2, -2.6, -1.51], "O112": [2.64, 0.75, -1.31], "Ga6": [-0.79, 1.55, -3.46], "O268": [-2.09, 3.5, -0.18], "Ga3": [-1.24, 3.81, -1.79], "O224": [0.46, 2.39, -4.5]}, "end, those over 0.1 Å from the start": {"H272": [-0.99, -0.69, -0.25], "H271": [0.5, 0.87, 0.43], "Ga11": [0.19, -1.7, -0.09], "Zn47": [-1.09, 1.13, -0.26], "O106": [1.98, -1.33, 0.18], "Al179": [2.42, 0.41, 0.38], "O266": [-0.06, 2.11, -1.75], "Al192": [0.42, 1.91, 1.93], "O215": [0.35, 0.32, 2.92], "O246": [-2.72, 0.63, -1.15], "O62": [2.2, 1.89, 1.36], "O193": [-0.14, -2.72, -1.56], "Ga18": [-2.68, -0.64, -2.46], "Ga6": [-0.83, 1.53, -3.45], "O134": [4.01, -0.1, 1.13], "Al149": [-5.35, 0.24, 0.37], "O82": [-4.79, 0.52, 2.36], "Al176": [-4.29, 0.56, 4.96]}}, "other_routes_in_r²SCAN": ["Its top lies 0.00 eV over the given one's."], "run_times": ["r²SCAN relaxation in our DFT code (270 atoms): 71 s on 16 vCPUs (AMD EPYC).", "r²SCAN single point with a search for lower states in our DFT code, 6 runs (269 to 271 atoms): 134 to 399 s each on 16 vCPUs (AMD EPYC).", "sketches of the reaction's routes from a model of springs: 4 s on 2 vCPUs (AMD EPYC).", "searches for saddles and their ends with a learned potential, and not DFT (271 atoms): 63 s on one shared H100.", "r²SCAN single point in our DFT code, 3 runs (271 atoms): 40 to 65 s each on 16 vCPUs (AMD EPYC).", "r²SCAN relaxation of a reaction's end in our DFT code, 8 runs (269 to 271 atoms): 73 to 227 s each on 16 vCPUs (AMD EPYC).", "r²SCAN elastic band in our DFT code, 2 runs (271 atoms): 1,126 to 1,775 s each on 16 vCPUs (AMD EPYC).", "HSE06 single point with a search for lower states in our DFT code, 6 runs (269 to 271 atoms): 36 to 75 s each on one H200.", "HISS single point with a search for lower states in our DFT code (271 atoms): 58 s on one H100.", "HISS single point with a search for lower states in our DFT code, 5 runs (269 to 271 atoms): 49 to 105 s each on one H200.", "RPBE single point with a search for lower states in our DFT code, 6 runs (269 to 271 atoms): 79 to 355 s each on 16 vCPUs (AMD EPYC).", "r²SCAN+rVV10 single point with a search for lower states in our DFT code, 6 runs (269 to 271 atoms): 106 to 472 s each on 16 vCPUs (AMD EPYC).", "r²SCAN displacements of hydrogen in our DFT code, 3 runs (271 atoms): 284 to 326 s each on 16 vCPUs (AMD EPYC)."]}